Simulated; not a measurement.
{"title": "Infrared bands before and after a step. Co-reactant's ligand exchange, on α-cristobalite SiO₂(101) with 4.9 single silanols per nm²: first HfCl₄ binds at O–H and loses Cl as HCl; and in this step N₂H₄ replaces the grafted group's Cl with NHNH₂, releasing HCl", "sort": "co-reactant's ligand exchange", "process": "Steps of this sort occur in a co-reactant's half-cycle of atomic layer deposition. These molecules and this surface are one of many combinations that were calculated for comparison, and need not be a working process.", "equation": "O–HfCl₃* + N₂H₄ → O–HfCl₂(NHNH₂)* + HCl", "notation": "A star marks what is bound to the surface. The atoms before a grafted atom count the surface's hydrogens that its ligands have taken, and it may be bonded to more.", "surface": "α-cristobalite SiO₂(101) with 4.9 single silanols per nm², carrying the product of O–H* + HfCl₄ → O–HfCl₃* + HCl. Its Hf atom is bonded to one O and one OH of the face's own", "molecules": ["HfCl₄, hafnium tetrachloride", "N₂H₄, hydrazine", "HCl, hydrogen chloride"], "series": [{"series": "on several surfaces: first HfCl₄ binds at X–H and loses Cl as HCl; and in this step N₂H₄ replaces the grafted group's Cl with NHNH₂, releasing HCl", "what_changes": "the surface", "here": "α-cristobalite SiO₂(101) with 4.9 single silanols per nm²"}, {"series": "on α-cristobalite SiO₂(101) with 4.9 single silanols per nm²: first MCl₄ binds at O–H and loses Cl as HCl; and in this step N₂H₄ replaces the grafted group's Cl with NHNH₂, releasing HCl", "what_changes": "the central atom M", "here": "Hf"}, {"series": "on α-cristobalite SiO₂(101) with 4.9 single silanols per nm²: first HfL₄ binds at O–H and loses L as HL; and in this step N₂H₄ replaces the grafted group's L with NHNH₂, releasing HL", "what_changes": "the ligand L", "here": "Cl"}, {"series": "on α-cristobalite SiO₂(101) with 4.9 single silanols per nm²: first HfCl₄ binds at O–H and loses Cl as HCl; and in this step HY replaces the grafted group's Cl with Y, releasing HCl", "what_changes": "the molecule HY", "here": "N₂H₄"}], "method": {"structures": "The slab was cut from the bulk crystal, with two sheets of tetrahedra. Its lowest layers are held at the bulk's places, and their cut bonds are capped with H. Its top was annealed with the learned potential PET-MAD-S 1.6, and r²SCAN+rVV10 then chose among several forms. The cell has r²SCAN+rVV10's own lattice constants. A learned potential (or in a few steps a rule) proposed the step's product, and r²SCAN+rVV10 in our DFT code relaxed it and the surface before the step. Lower forms may exist. The periodic cell is 12.86 by 12.86 Å at 99°, with about 10 Å of vacuum along z. For this record each method relaxed all but the 40 held atoms again, in that same cell, by our quasi-Newton optimiser on VASP's forces, to 0.015 eV/Å unless a doubt says otherwise.", "dft": "Plane-wave PAW DFT in VASP 6.6.1, with a cutoff of 520 eV, the Γ point alone, Gaussian smearing of 0.01 eV, a dipole correction, and no spin unless a note says so. A value is r²SCAN+rVV10's unless it names another method.", "vibrations": "Each method's force constants are from central differences of its forces, at ±0.03 Å, or ±0.015 Å for an H on C, N, O, F or another H. Only the atoms whose positions are listed move: the added and the reacting groups, some other groups whose bond to H the step stretches, shortens or turns, and some of the atoms that hold them. The others are held in place, and atoms that a translation of the slab relates share their constants.", "bands": "A band gathers nearby modes with one assignment, and gives their summed intensity and their mean wavenumber, weighted by the intensities of r²SCAN+rVV10's modes. Another method's modes, and those with every moving H replaced by D, are matched by overlap, and left out where that is poor. Modes under 300 cm⁻¹ aren't given, nor the slab's own, nor most that are dark because like groups move out of phase. A band's coupling is the kinetic energy that the held neighbours would have as free masses, as a share of its own. It's stated from 4%, where the band is less sure, and the band is left out from 8%, or from 30% for a ligand's own motion. Some that are given still lie among the slab's own phonons, and would mix with them.", "assignments": "Our code makes the assignments, by each bond's share of the potential energy and the bends' kinetic energies. Shares are rough for bends, and for bonds in a ring or a bridge, so a name with a share under half is unsure too. “On” lists a group's bonded neighbours, and a dash says nothing of a bond's order. Symmetric and antisymmetric compare a bridge's bonds to like atoms, and otherwise the like bonds of the atom that is named first. A skeletal bend changes the directions of the named atom's bonds to heavy atoms. Its share is scaled down above 1100 cm⁻¹, where such motion is mostly recoil. A group is called hydrogen-bonded if its H points towards a C, N, O or F within 2.2 Å, and weakly so within 2.6 Å. Those limits are 2.3 and 2.9 Å for a heavier chalcogen or halogen, and 1.8 and 2.05 Å for a hydride. A force constant is the Cartesian one between the bond's two atoms, along the bond, and not a valence one.", "intensities": "An intensity is the usual double-harmonic one, per mole of cells, for only the named directions of the field. The normal one is from the slope of the whole cell's dipole, so it includes the slab's screening, and is that for a field in the vacuum. That slope is found from the forces in fields of ±0.1 V/Å in PBEsol, and otherwise from the displacements. The in-plane one sums both directions, from PBEsol's Born charges by perturbation theory, with no dipole correction. These are rough on so few k-points, and what their sum misses zero by is taken off the slab's own heavy atoms. ", "anharmonicity": "“With anharmonicity” is an estimate for stretches of H, which takes each bond as a Morse oscillator whose exponent is from DFT's forces at ±0.06 Å, with one exponent for all of a carbon's H. It's rough for hydrogen-bonded groups."}, "known_errors": ["Against 27 measured bands of groups on oxides and nitrides, mostly as powders or films, r²SCAN+rVV10's wavenumbers (with anharmonicity for stretches of H, and otherwise harmonic) are a median 1.5% off, or 27 cm⁻¹, with 11 too high. 25 are within 6%, and the worst is 9% off. Of 24 differences of 20 cm⁻¹ or more between like bands, 19 have the right sign, and their median error is 60%. 2 more measured bands couldn't be matched with a calculated one. 1 hadn't finished, and couldn't turn the verdict. That missed our marks, which were a median of 2.5%, nine in ten within 6%, four signs in five, and differences to 50%.", "Intensities weren't checked on surfaces. In 21 measured bands of 8 small gases, r²SCAN+rVV10's are a median 18% off, and lie between 0.7 and 1.6 times the measured ones, which are themselves unsure by 10 to 20%.", "The former's intensities of over 10 km/mol changed by a median of under 1% (at most 87%).", "The former's intensities of over 10 km/mol changed by a median 3% (at most 25%).", "Wavenumbers are unscaled, and are for this one structure at rest, with its periodic images moving in phase. Overtones, Fermi resonances, line widths, temperature, other conformers and sites, and coupling to groups that are held are all left out."], "before_the_step": {"moving_atoms": "HfSi₅H₄O₅Cl₃", "modes_given": "14 of 54", "bands": [{"assignment": "O–H stretch of weakly hydrogen-bonded OH on Si", "at": "O97 O106", "modes": 2, "harmonic_per_cm": {"r²SCAN+rVV10": 3780, "rev-vdW-DF2": 3644, "PBEsol": 3598}, "range_per_cm": [3776, 3783], "with_anharmonicity_per_cm": 3589, "harmonic_with_D_per_cm": 2754, "bond_Å": {"r²SCAN+rVV10": 0.963, "rev-vdW-DF2": 0.974, "PBEsol": 0.978}, "force_constant_eV_per_Å2": 49.1, "hydrogen_bond": "2.54 Å from H to Cl or O"}, {"assignment": "O–H stretch of hydrogen-bonded OH on Si", "at": "O105", "modes": 1, "harmonic_per_cm": {"r²SCAN+rVV10": 3634, "rev-vdW-DF2": 3487, "PBEsol": 3441}, "with_anharmonicity_per_cm": 3417, "harmonic_with_D_per_cm": 2647, "bond_Å": {"r²SCAN+rVV10": 0.969, "rev-vdW-DF2": 0.981, "PBEsol": 0.985}, "force_constant_eV_per_Å2": 45.3, "hydrogen_bond": "2.26 Å from H to Cl"}, {"assignment": "O–H stretch of hydrogen-bonded OH on Hf and Si", "at": "O104", "modes": 1, "harmonic_per_cm": {"r²SCAN+rVV10": 3537, "rev-vdW-DF2": 3392, "PBEsol": 3267}, "with_anharmonicity_per_cm": 3326, "harmonic_with_D_per_cm": 2576, "normal_intensity_km_per_mol": {"r²SCAN+rVV10": 0.1, "rev-vdW-DF2": 0.4, "PBEsol": 1.7}, "bond_Å": {"r²SCAN+rVV10": 0.978, "rev-vdW-DF2": 0.99, "PBEsol": 0.998}, "force_constant_eV_per_Å2": 42.9, "hydrogen_bond": "2.15 Å from H to O"}, {"assignment": "bend of OH on Hf and Si", "at": "O104", "modes": 1, "harmonic_per_cm": {"r²SCAN+rVV10": 1136, "rev-vdW-DF2": 1124, "PBEsol": 1152}, "harmonic_with_D_per_cm": 870}, {"assignment": "Si–O stretch of O on Hf and Si", "at": "O98", "share_percent": 53, "mixed_with": "Hf–O stretch of O on Hf and Si (26%)", "modes": 1, "harmonic_per_cm": {"r²SCAN+rVV10": 1031, "rev-vdW-DF2": 999, "PBEsol": 1010}, "harmonic_with_D_per_cm": 1033, "bond_Å": {"r²SCAN+rVV10": 1.62, "rev-vdW-DF2": 1.631, "PBEsol": 1.629}, "force_constant_eV_per_Å2": 23.5}, {"assignment": "Si–O stretch of OH on Si", "at": "O105 O106", "share_percent": 70, "mixed_with": "motion of the slab's own bonds (19%)", "modes": 2, "harmonic_per_cm": {"r²SCAN+rVV10": 983, "rev-vdW-DF2": 958, "PBEsol": 970}, "range_per_cm": [967, 988], "by_field_per_cm": {"normal": 973, "in_plane": 984}, "harmonic_with_D_per_cm": 959, "normal_intensity_km_per_mol": {"r²SCAN+rVV10": 18, "rev-vdW-DF2": 2.8, "PBEsol": 4.5}, "in_plane_intensity_km_per_mol": {"PBEsol": 170}, "bond_Å": {"r²SCAN+rVV10": 1.615, "rev-vdW-DF2": 1.629, "PBEsol": 1.623}, "force_constant_eV_per_Å2": 28.7}, {"assignment": "Si–O stretch of OH on Si", "at": "O97", "share_percent": 72, "mixed_with": "motion of the slab's own bonds (20%)", "modes": 1, "harmonic_per_cm": {"r²SCAN+rVV10": 930, "rev-vdW-DF2": 903, "PBEsol": 911}, "harmonic_with_D_per_cm": 908, "bond_Å": {"r²SCAN+rVV10": 1.634, "rev-vdW-DF2": 1.647, "PBEsol": 1.643}, "force_constant_eV_per_Å2": 25.3}, {"assignment": "bend of OH on Si", "at": "O105", "share_percent": 57, "mixed_with": "Si–O stretch of OH on Si (27%)", "modes": 1, "harmonic_per_cm": {"r²SCAN+rVV10": 912, "rev-vdW-DF2": 895, "PBEsol": 906}}, {"assignment": "bend of OH on Si", "at": "O97 O106", "share_percent": 65, "mixed_with": "motion of the slab's own bonds (16%); Si–O stretch of OH on Si (16%)", "coupling_percent": 5, "modes": 2, "harmonic_per_cm": {"r²SCAN+rVV10": 863, "rev-vdW-DF2": 847, "PBEsol": 847}, "range_per_cm": [858, 875], "by_field_per_cm": {"normal": 874, "in_plane": 861}, "normal_intensity_km_per_mol": {"r²SCAN+rVV10": 110, "rev-vdW-DF2": 100, "PBEsol": 110}}, {"assignment": "Si–O stretch of OH on Hf and Si", "at": "O104", "coupling_percent": 4, "modes": 1, "harmonic_per_cm": {"r²SCAN+rVV10": 829, "rev-vdW-DF2": 799, "PBEsol": 807}, "harmonic_with_D_per_cm": 809, "normal_intensity_km_per_mol": {"r²SCAN+rVV10": 30, "rev-vdW-DF2": 31, "PBEsol": 27}, "bond_Å": {"r²SCAN+rVV10": 1.675, "rev-vdW-DF2": 1.688, "PBEsol": 1.685}, "force_constant_eV_per_Å2": 18.7}, {"assignment": "torsion of OH on Si", "at": "O105", "modes": 1, "harmonic_per_cm": {"r²SCAN+rVV10": 509, "rev-vdW-DF2": 501, "PBEsol": 529}, "harmonic_with_D_per_cm": 369}], "strongest_left_out_for_their_coupling": ["torsion of OH on Si", "skeletal bend at Hf on three Cl and two O", "antisymmetric Hf–Cl stretch of Cl on Hf", "Hf–Cl stretch of Cl on Hf", "bend of OH on Hf and Si"], "agreement": "rev-vdW-DF2's wavenumbers lie a mean 2.8% below r²SCAN+rVV10's, and it agrees on the order of 17 of 17 pairs of bands 20 to 200 cm⁻¹ apart. PBEsol's wavenumbers lie a mean 2.1% below r²SCAN+rVV10's, and it agrees on the order of 17 of 17 pairs of bands 20 to 200 cm⁻¹ apart."}, "after_the_step": {"moving_atoms": "HfSi₅N₂H₇O₅Cl₂", "modes_given": "28 of 66", "bands": [{"assignment": "O–H stretch of OH on Si", "at": "O106", "modes": 1, "harmonic_per_cm": {"r²SCAN+rVV10": 3826, "rev-vdW-DF2": 3698, "PBEsol": 3636}, "with_anharmonicity_per_cm": 3640, "harmonic_with_D_per_cm": 2786, "bond_Å": {"r²SCAN+rVV10": 0.961, "rev-vdW-DF2": 0.972, "PBEsol": 0.976}, "force_constant_eV_per_Å2": 50.1}, {"assignment": "O–H stretch of weakly hydrogen-bonded OH on Si", "at": "O97", "modes": 1, "harmonic_per_cm": {"r²SCAN+rVV10": 3738, "rev-vdW-DF2": 3606, "PBEsol": 3581}, "with_anharmonicity_per_cm": 3540, "harmonic_with_D_per_cm": 2723, "bond_Å": {"r²SCAN+rVV10": 0.965, "rev-vdW-DF2": 0.976, "PBEsol": 0.978}, "force_constant_eV_per_Å2": 48.0, "hydrogen_bond": "2.48 Å from H to Cl"}, {"assignment": "O–H stretch of weakly hydrogen-bonded OH on Hf and Si", "at": "O104", "modes": 1, "harmonic_per_cm": {"r²SCAN+rVV10": 3623, "rev-vdW-DF2": 3492, "PBEsol": 3431}, "with_anharmonicity_per_cm": 3425, "harmonic_with_D_per_cm": 2638, "bond_Å": {"r²SCAN+rVV10": 0.973, "rev-vdW-DF2": 0.984, "PBEsol": 0.989}, "force_constant_eV_per_Å2": 44.8, "hydrogen_bond": "2.42 Å from H to O"}, {"assignment": "antisymmetric N–H stretch of NH₂ on Hf and N", "at": "N117", "modes": 1, "harmonic_per_cm": {"r²SCAN+rVV10": 3525, "rev-vdW-DF2": 3411, "PBEsol": 3437}, "with_anharmonicity_per_cm": 3359, "harmonic_with_D_per_cm": 2606, "normal_intensity_km_per_mol": {"r²SCAN+rVV10": 5.0, "rev-vdW-DF2": 4.0, "PBEsol": 4.2}, "in_plane_intensity_km_per_mol": {"PBEsol": 27}, "bond_Å": {"r²SCAN+rVV10": 1.015, "rev-vdW-DF2": 1.025, "PBEsol": 1.026}, "force_constant_eV_per_Å2": 40.3}, {"assignment": "N–H stretch of NH on Hf and N", "at": "N116", "modes": 1, "harmonic_per_cm": {"r²SCAN+rVV10": 3485, "rev-vdW-DF2": 3379, "PBEsol": 3400}, "with_anharmonicity_per_cm": 3319, "harmonic_with_D_per_cm": 2554, "normal_intensity_km_per_mol": {"r²SCAN+rVV10": 2.3, "rev-vdW-DF2": 2.7, "PBEsol": 4.4}, "in_plane_intensity_km_per_mol": {"PBEsol": 41}, "bond_Å": {"r²SCAN+rVV10": 1.015, "rev-vdW-DF2": 1.024, "PBEsol": 1.025}, "force_constant_eV_per_Å2": 41.5}, {"assignment": "symmetric N–H stretch of NH₂ on Hf and N", "at": "N117", "modes": 1, "harmonic_per_cm": {"r²SCAN+rVV10": 3429, "rev-vdW-DF2": 3321, "PBEsol": 3342}, "with_anharmonicity_per_cm": 3263, "harmonic_with_D_per_cm": 2474, "normal_intensity_km_per_mol": {"r²SCAN+rVV10": 0.6, "rev-vdW-DF2": 0.3, "PBEsol": 0.8}, "in_plane_intensity_km_per_mol": {"PBEsol": 7.6}, "bond_Å": {"r²SCAN+rVV10": 1.015, "rev-vdW-DF2": 1.025, "PBEsol": 1.026}, "force_constant_eV_per_Å2": 40.3}, {"assignment": "O–H stretch of hydrogen-bonded OH on Si", "at": "O105", "modes": 1, "harmonic_per_cm": {"r²SCAN+rVV10": 3273, "rev-vdW-DF2": 3137, "PBEsol": 2973}, "with_anharmonicity_per_cm": 2991, "harmonic_with_D_per_cm": 2389, "bond_Å": {"r²SCAN+rVV10": 0.986, "rev-vdW-DF2": 0.999, "PBEsol": 1.011}, "force_constant_eV_per_Å2": 37.6, "hydrogen_bond": "1.83 Å from H to N"}, {"assignment": "scissor of NH₂ on Hf and N", "at": "N117", "modes": 1, "harmonic_per_cm": {"r²SCAN+rVV10": 1631, "rev-vdW-DF2": 1583, "PBEsol": 1566}, "harmonic_with_D_per_cm": 1200}, {"assignment": "bend of NH on Hf and N", "at": "N116", "share_percent": 65, "mixed_with": "twist of NH₂ on Hf and N (20%)", "modes": 1, "harmonic_per_cm": {"r²SCAN+rVV10": 1349, "rev-vdW-DF2": 1307, "PBEsol": 1304}, "harmonic_with_D_per_cm": 1032}, {"assignment": "twist of NH₂ on Hf and N", "at": "N117", "share_percent": 46, "mixed_with": "rock of NH₂ on Hf and N (24%); bend of NH on Hf and N (18%)", "modes": 1, "harmonic_per_cm": {"r²SCAN+rVV10": 1197, "rev-vdW-DF2": 1166, "PBEsol": 1180}, "harmonic_with_D_per_cm": 888}, {"assignment": "bend of OH on Si", "at": "O105", "share_percent": 78, "modes": 1, "harmonic_per_cm": {"r²SCAN+rVV10": 1090, "rev-vdW-DF2": 1077, "PBEsol": 1101}, "harmonic_with_D_per_cm": 816, "normal_intensity_km_per_mol": {"r²SCAN+rVV10": 0.3, "rev-vdW-DF2": 0.0, "PBEsol": 0.5}}, {"assignment": "bend of OH on Hf and Si", "at": "O104", "share_percent": 35, "mixed_with": "wag of NH₂ on Hf and N (16%)", "modes": 1, "harmonic_per_cm": {"r²SCAN+rVV10": 1064, "rev-vdW-DF2": 1039, "PBEsol": 1054}}, {"assignment": "wag of NH₂ on Hf and N", "at": "N117", "share_percent": 28, "mixed_with": "bend of OH on Hf and Si (25%)", "modes": 1, "harmonic_per_cm": {"r²SCAN+rVV10": 1056, "rev-vdW-DF2": 1030, "PBEsol": 1043}}, {"assignment": "Si–O stretch of O on Hf and Si", "at": "O98", "share_percent": 38, "mixed_with": "bend of OH on Hf and Si (30%)", "modes": 1, "harmonic_per_cm": {"r²SCAN+rVV10": 1034, "rev-vdW-DF2": 1006, "PBEsol": 1017}, "bond_Å": {"r²SCAN+rVV10": 1.609, "rev-vdW-DF2": 1.621, "PBEsol": 1.617}, "force_constant_eV_per_Å2": 25.6}, {"assignment": "Si–O stretch of OH on Si", "at": "O97 O105 O106", "modes": 3, "harmonic_per_cm": {"r²SCAN+rVV10": 963, "rev-vdW-DF2": 931, "PBEsol": 949}, "range_per_cm": [940, 980], "harmonic_with_D_per_cm": 948, "bond_Å": {"r²SCAN+rVV10": 1.618, "rev-vdW-DF2": 1.632, "PBEsol": 1.626}, "force_constant_eV_per_Å2": 28.0}, {"assignment": "N–N stretch of NH₂ on Hf and N", "at": "N117", "share_percent": 50, "mixed_with": "wag of NH₂ on Hf and N (35%)", "modes": 1, "harmonic_per_cm": {"r²SCAN+rVV10": 903, "rev-vdW-DF2": 882, "PBEsol": 894}, "normal_intensity_km_per_mol": {"r²SCAN+rVV10": 0.5, "rev-vdW-DF2": 0.2, "PBEsol": 0.2}, "bond_Å": {"r²SCAN+rVV10": 1.446, "rev-vdW-DF2": 1.449, "PBEsol": 1.436}, "force_constant_eV_per_Å2": 19.5}, {"assignment": "bend of OH on Si", "at": "O106", "share_percent": 70, "mixed_with": "motion of the slab's own bonds (16%)", "coupling_percent": 4, "modes": 1, "harmonic_per_cm": {"r²SCAN+rVV10": 863, "rev-vdW-DF2": 848, "PBEsol": 865}}, {"assignment": "Si–O stretch of OH on Hf and Si", "at": "O104", "share_percent": 47, "mixed_with": "motion of the slab's own bonds (21%); bend of OH on Si (20%)", "coupling_percent": 6, "modes": 2, "harmonic_per_cm": {"r²SCAN+rVV10": 834, "rev-vdW-DF2": 808, "PBEsol": 804}, "range_per_cm": [833, 843], "by_field_per_cm": {"normal": 843, "in_plane": 834}, "bond_Å": {"r²SCAN+rVV10": 1.67, "rev-vdW-DF2": 1.684, "PBEsol": 1.679}, "force_constant_eV_per_Å2": 19.5}, {"assignment": "torsion of OH on Si", "at": "O105", "modes": 1, "harmonic_per_cm": {"r²SCAN+rVV10": 775, "rev-vdW-DF2": 759, "PBEsol": 824}, "harmonic_with_D_per_cm": 563}, {"assignment": "rock of NH₂ on Hf and N", "at": "N117", "share_percent": 58, "mixed_with": "twist of NH₂ on Hf and N (29%)", "modes": 1, "harmonic_per_cm": {"r²SCAN+rVV10": 592, "rev-vdW-DF2": 576, "PBEsol": 576}, "harmonic_with_D_per_cm": 440}, {"assignment": "Hf–N stretch of NH on Hf and N", "at": "N116", "share_percent": 55, "mixed_with": "skeletal bend at NH on Hf and N (15%)", "modes": 1, "harmonic_per_cm": {"r²SCAN+rVV10": 554, "rev-vdW-DF2": 540, "PBEsol": 539}, "harmonic_with_D_per_cm": 509, "bond_Å": {"r²SCAN+rVV10": 2.074, "rev-vdW-DF2": 2.084, "PBEsol": 2.078}, "force_constant_eV_per_Å2": 14.3}, {"assignment": "bend of NH on Hf and N", "at": "N116", "share_percent": 50, "mixed_with": "Hf–N stretch of NH on Hf and N (26%)", "coupling_percent": 14, "modes": 1, "harmonic_per_cm": {"r²SCAN+rVV10": 479, "rev-vdW-DF2": 476, "PBEsol": 482}}, {"assignment": "Hf–Cl stretch of Cl on Hf", "at": "Cl113", "share_percent": 66, "coupling_percent": 29, "modes": 1, "harmonic_per_cm": {"r²SCAN+rVV10": 360, "rev-vdW-DF2": 344, "PBEsol": 353}, "bond_Å": {"r²SCAN+rVV10": 2.351, "rev-vdW-DF2": 2.358, "PBEsol": 2.345}, "force_constant_eV_per_Å2": 12.5}, {"assignment": "Hf–N stretch of NH₂ on Hf and N", "at": "N117", "share_percent": 54, "coupling_percent": 9, "modes": 1, "harmonic_per_cm": {"r²SCAN+rVV10": 353, "rev-vdW-DF2": 348, "PBEsol": 358}, "harmonic_with_D_per_cm": 332, "bond_Å": {"r²SCAN+rVV10": 2.276, "rev-vdW-DF2": 2.289, "PBEsol": 2.272}, "force_constant_eV_per_Å2": 6.0}, {"assignment": "Hf–Cl stretch of Cl on Hf", "at": "Cl114", "coupling_percent": 16, "modes": 1, "harmonic_per_cm": {"r²SCAN+rVV10": 314, "rev-vdW-DF2": 306, "PBEsol": 309}, "harmonic_with_D_per_cm": 319, "bond_Å": {"r²SCAN+rVV10": 2.415, "rev-vdW-DF2": 2.422, "PBEsol": 2.411}, "force_constant_eV_per_Å2": 9.5}], "strongest_left_out_for_their_coupling": ["bend of OH on Hf and Si", "torsion of OH on Si", "Hf–O stretch of OH on Hf and Si"], "agreement": "rev-vdW-DF2's wavenumbers lie a mean 2.7% below r²SCAN+rVV10's, and it agrees on the order of 50 of 50 pairs of bands 20 to 200 cm⁻¹ apart. PBEsol's wavenumbers lie a mean 2.0% below r²SCAN+rVV10's, and it agrees on the order of 48 of 50 pairs of bands 20 to 200 cm⁻¹ apart."}, "difference_spectrum": {"about": "r²SCAN+rVV10's harmonic spectrum of the moving groups alone, after the step less before, for a field along the normal, with Gaussian lines 20 cm⁻¹ wide at half height. These are its largest peaks above 1010 cm⁻¹ that come from the bands given, each as the km/mol of one line of the same height. A band that only shifts makes a loss beside a gain, though one of the two can be too low or too weak to be listed. Gases aren't included. Nor are any groups that were held, whose intensities can change by as much or more, as an adsorbate screens or turns them.", "peaks": [{"per_cm": 3826, "mostly": "O–H stretch of OH on Si"}, {"per_cm": 3777, "mostly": "O–H stretch of weakly hydrogen-bonded OH on Si"}, {"per_cm": 3738, "mostly": "O–H stretch of weakly hydrogen-bonded OH on Si"}, {"per_cm": 3634, "mostly": "O–H stretch of hydrogen-bonded OH on Si"}, {"per_cm": 3525, "mostly": "antisymmetric N–H stretch of NH₂ on Hf and N"}, {"per_cm": 3273, "mostly": "O–H stretch of hydrogen-bonded OH on Si"}, {"per_cm": 1631, "mostly": "scissor of NH₂ on Hf and N"}, {"per_cm": 1349, "mostly": "bend of NH on Hf and N"}, {"per_cm": 1197, "mostly": "twist of NH₂ on Hf and N"}, {"per_cm": 1136, "mostly": "bend of OH on Hf and Si"}, {"per_cm": 1062, "mostly": "bend of OH on Hf and Si"}, {"per_cm": 1030, "mostly": "Si–O stretch of O on Hf and Si"}], "held_groups": "By PBEsol's forces in fields of ±0.1 V/Å, and with each bond as a local mode, the held bonds' stretches' summed normal intensity goes from 30 to 32 km/mol for 3 O–H."}, "run_times": ["r²SCAN+rVV10 relaxation in VASP, after a rough warm-up in PBEsol, 2 runs (115 to 119 atoms): 1,047 to 1,062 s each on 32 vCPUs (AMD EPYC, Intel Xeon).", "r²SCAN+rVV10 force constants and dipole derivatives by finite differences in VASP, after a rough warm-up in PBEsol, 19 runs (115 to 119 atoms): 1,103 to 10,712 s each on 32 vCPUs (AMD EPYC, Intel Xeon).", "rev-vdW-DF2 relaxation in VASP, after a rough warm-up in PBEsol, 2 runs (115 to 119 atoms): 2,046 to 2,269 s each on 16 vCPUs (AMD EPYC, Intel Xeon).", "rev-vdW-DF2 force constants and dipole derivatives by finite differences in VASP, after a rough warm-up in PBEsol, 17 runs (115 to 119 atoms): 1,129 to 9,306 s each on 16 vCPUs (AMD EPYC, Intel Xeon).", "PBEsol relaxation in VASP, after a rough warm-up in PBEsol, 2 runs (115 to 119 atoms): 1,551 to 2,427 s each on 16 vCPUs (AMD EPYC).", "PBEsol force constants and dipole derivatives by finite differences in VASP, after a rough warm-up in PBEsol, 17 runs (115 to 119 atoms): 519 to 3,824 s each on 16 vCPUs (AMD EPYC, Intel Xeon).", "PBEsol Born charges by perturbation theory in VASP, after a rough warm-up in PBEsol, 2 runs (115 to 119 atoms): 13,849 to 13,859 s each on 16 vCPUs (AMD EPYC).", "PBEsol forces in two fields along the normal in VASP, after a rough warm-up in PBEsol, 2 runs (115 to 119 atoms): 270 to 295 s each on 16 vCPUs (AMD EPYC)."]}